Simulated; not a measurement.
{"formula": "Y2Cu3ZnGa4", "space_group": "P-4m2", "property": "optical response and colour of a metal", "method": {"name": "r²SCAN", "program": "dft", "known_error": "In our tests on 21 metals, its reflectance near 633 nm missed the measured one by 4 percentage points in the median, but by 19 to 28 in copper, TiN and AuAl₂, and in an earlier test by 38 in VN."}, "notes": ["The spectrum is that of independent particles, without local fields or spin–orbit coupling. The free electrons' damping isn't calculated, but taken as 0.1 eV. The transitions between bands are smeared by 0.1 eV, and their lifetimes, which would smooth peaks and dips, are left out.", "A reflectance is a flat surface's at normal incidence, and the colour is that of its mirror reflection in daylight. They and ε are means over polarisations. The film is free-standing and has that mean ε, and the sunlight is AM1.5G. The sphere is far smaller than the wavelength, and a value for a range is a mean over photon energy. The dip is the lowest clear local minimum from 390 to 750 nm, and its place is only rough.", "r²SCAN puts the filled d bands of Cu too high, so any transitions from them begin too low, in a true metal by some tenths of an eV.", "The lowest plasmon is taken as the first energy at which ε₁ rises through zero with an ε₂ under 2, or under 5 if that zero is sharp. The strongest peak of energy loss can lie far higher. Over 8 eV ε₁ often grazes zero, so the plasmon can be many eV wide, and another zero could have counted. Its energy hasn't been tested against measurement."], "values": {"unscreened_plasma_energy_of_free_electrons_eV": 5.81, "least_unscreened_plasma_energy_over_polarisations_eV": 5.53, "polarisation_of_plasmon_and_onset": "none, as they are those of the mean ε", "lowest_plasmon_eV": 13.96, "interband_onset_eV": null, "reflectance_percent": {"450 nm": 47, "550 nm": 47, "633 nm": 54, "650 nm": 59}, "permittivity_at_633_nm": {"ε1": -4.3, "ε2": 8.7}, "dip_in_reflectance": {"wavelength_nm": 590, "reflectance_percent": 44}, "interband_ε2": {"0.5 eV": 45, "0.75 eV": 36, "1 eV": 25, "1.25 eV": 21, "1.5 eV": 18, "2 eV": 8.3, "3 eV": 10, "5 eV": 8.6}, "plasmonic_quality_−ε1/ε2_at_633_nm": 0.5, "colour_CIELAB": {"L*": 74, "a*": 1, "b*": 0, "C*": 1}, "sunlight_absorbed_by_an_opaque_piece_percent": 37, "daylight_through_a_10_nm_film_percent": 35, "width_of_hyperbolic_range_eV": 0.0, "absorption_of_a_small_sphere_in_water_um2_per_um3": {"400 to 700 nm": 22, "700 to 1350 nm": 5.1}, "mean_interband_ε2_from_800_to_2500_nm": 27}, "structure": {"cell": {"a": 4.086, "c": 10.2}, "sites": [["Y", "2g", 0, 0.5, 0.2513], ["Cu", "1a", 0, 0, 0], ["Cu", "2g", 0, 0.5, 0.6313], ["Zn", "1b", 0.5, 0.5, 0], ["Ga", "1c", 0.5, 0.5, 0.5], ["Ga", "1d", 0, 0, 0.5], ["Ga", "2g", 0, 0.5, 0.8618]], "relaxed_in": "r²SCAN", "starting_structure": "a calculated one from the Alexandria database"}, "ground_state": {"method": "r²SCAN", "program": "dft", "energy_above_hull_meV_per_atom": 0, "magnetic_order": "none"}, "notes_on_the_results": {"notes": ["The free electrons' plasma energy is 5.81 eV (5.9 across c and 5.5 along c). The mean ε₁ first rises through zero at 2.09 eV, but with an ε₂ of 10 that is too damped to count as a plasmon. The lowest zero that is sharp, or has little loss, is the plasmon at 13.96 eV.", "Up to 8 eV, the mean ε₂ of the transitions between bands has local peaks of 13 at 2.4 eV and 13 at 3.8 eV. It is already over 1 at 0.3 eV, the lowest energy that is looked at, so no onset is given. A clear window, in which it stays under 1 just above the plasmon, is looked for only where the plasmon lies under 5 eV.", "At 633 nm, depending on the polarisation, it reflects 51% across c and 60% along c, a contrast of 9 points.", "Between 0.5 and 5 eV, a small sphere of it in water absorbs with its most prominent peak at 1.99 eV, where its cross-section for each volume is 24 μm² per μm³ and ε is −5.3 + 7.4i for the polarisation that absorbs most. By 5 eV that cross-section has risen further, to 62. The sphere's plasmon needs ε₁ near −3.5 and a small ε₂.", "From 2.30 eV to 3.12 eV, ε₁ is negative for one polarisation and positive for another, and that is the widest of several such stretches. But to count as hyperbolic it has to be larger in size than ε₂ in both, and no such range is 0.05 eV wide. Within that stretch it comes nearest at 2.86 eV, where ε is −2.2 + 11i across c and 2.2 + 11i along c."]}, "run_times": {"this_property": ["r²SCAN single point with independent-particle optics (10 atoms, 384 k-points, 192-point k-mesh for the optics, 135 bands, k·p interpolation between the k-points): 1.7 min on 4 vCPUs (AMD EPYC)."]}}